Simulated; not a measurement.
{"formula": "AgBr2", "space_group": "C2/m", "property": "Bader charges", "method": {"name": "r²SCAN+rVV10, with Bader's analysis of the density", "program": "our DFT code", "known_error": "In our tests on over 100 crystals, our DFT code's and VASP's mean charges of an element differed by 0.01 e in the median, and by about 0.3 e at most, in perchlorates, where our DFT code's match a calculation with all the electrons."}, "notes": ["A Bader charge is not an oxidation state: in a salt it's usually smaller, and in an alloy it also counts how the atoms share the space.", "Our own script averages the atoms' charges, and gives any maximum of the density on a bond between two like atoms of a non-metal or metalloid to those atoms.", "Electrons between the atoms, as in an electride, count as an atom's unless the density has a maximum there."], "caution": "The crystal's structure or ground state is in some doubt; see the notes after the results.", "values": {"mean_charges_e": {"Ag": 0.63, "Br": -0.31}, "mean_basin_volumes_Å3": {"Ag": 18.3, "Br": 31.7}}, "structure": {"cell": {"a": 7.36, "b": 3.737, "c": 6.892, "beta": 120.53}, "sites": [["Ag", "2a", 0, 0, 0], ["Br", "4i", 0.5017, 0, 0.2634]], "relaxed_in": "r²SCAN+rVV10", "starting_structure": "a calculated one, made by putting other elements into a structure from the Materials Project or the Crystallography Open Database and relaxing it with the learned potential PET-OMat"}, "ground_state": {"method": "r²SCAN+rVV10", "program": "our DFT code", "energy_above_hull_meV_per_atom": 8, "magnetic_order": "none"}, "notes_on_the_results": {"notes": ["The remaining notes are on the crystal's structure and ground state.", "Learned potentials relaxed some other structures of this formula and put them higher, and DFT didn't calculate them, so one may still be lower.", "By the formula's charges, there are holes on its Ag or its anions, which r²SCAN+rVV10 may spread too far. So the real crystal may have moments or a gap, as most other salts with such holes do in our calculations."]}, "run_times": {"this_property": ["Our DFT code, r²SCAN+rVV10 single point with Bader charges (3 atoms, 2,592 k-points): 19 s on 16 vCPUs (Intel Xeon)."]}}